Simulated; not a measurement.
{"series": "Xe through sheets with a six-atom hole (one ring) whose 6 rim atoms each carry one H", "what_changes": "the sheet", "about": "These values are gathered from the members' own records, and the series may have further members that aren't given here. A pair of members is compared in the methods that have both. The methods disagree on it if two put it in opposite orders, each by more than any stated margin, and it's otherwise too close to tell if one is within that margin. Signs are counted likewise. A percentage is null where the mean size is within the margin. Agreement between methods doesn't show that they're right.", "quantities": [{"quantity": "the highest saddle on the lowest way through that was found, over the free gas and the empty sheet (negative where it's no barrier to a molecule that comes from the gas), in eV", "methods_and_checks": ["Plane-wave PAW DFT in VASP 6.6.1, on a neutral, free-standing sheet. r²SCAN+rVV10 (in TaS₂ and NbS₂, rev-vdW-DF2) relaxed the minima and paths, which the learned potential PET-MAD-S 1.6 proposed, and the other functionals are single points at its structures. Energies are static, with no zero-point terms. This kind missed four of its five marks against measurements, in r²SCAN+rVV10, one of them only for want of two rates. The barriers out of bilayer silica's cage for Ar, Kr and Xe are 1% under, 11% over and 22% over those that we infer from release temperatures on Ru (Zhong et al., Adv. Funct. Mater. 29, 1806583), so their rise from Ar to Xe is 57% too steep. Ten wells on graphene are 19% deeper in all than values scaled from graphite's, and neon's twice as deep. Three wells' heights are within 4%. Of twelve measured limits on rates through perfect sheets, ten are met, and for two we have no rate. We found no measured barrier for a known vacancy, boundary or hole, so those are unchecked. The search can miss a lower path or minimum. Eight random cases were searched again, harder and from another seed: seven gave the same within 2 meV, and one a top 16% higher. In cells 1.8 times as large, three cases on graphene and h-BN had tops and wells within 7%. The other functionals are at the main one's lattice constant, so part of their spread is strain. In graphene and h-BN, RPBE gains about 0.8 eV for each Å by which the sheet's bonds lengthen in all, which can be most of a low barrier, and rev-vdW-DF2 a third of that. On the chalcogenides that turns the relaxations' noise into up to 0.01 eV, or all of helium's well. "], "members": [{"member": "graphene", "r²SCAN+rVV10": 4.2, "HSE06+D3(BJ)": 4.23, "rev-vdW-DF2": 3.88, "RPBE+D3(0)": 3.82}, {"member": "monolayer h-BN", "note": "At the top the sheet's bonds are 0.72 Å longer in all than when it is empty. By a fit across our cases, that alone lowers RPBE+D3(0)'s value by about 0.6 eV, as the sheet isn't at its own lattice constant, so the spread here isn't that of the fully relaxed methods.", "r²SCAN+rVV10": 2.87, "HSE06+D3(BJ)": 2.93, "rev-vdW-DF2": 2.64, "RPBE+D3(0)": 2.54}], "agreement": {"margin": 0.05, "all methods": {"on_each_member's_sign": {"agree": 2, "disagree": 0}, "on_each_pair's_order": {"agree": 1, "disagree": 0}}, "HSE06+D3(BJ) against r²SCAN+rVV10": {"on_each_member's_sign": {"agree": 2, "disagree": 0}, "on_each_pair's_order": {"agree": 1, "disagree": 0}, "mean_difference": 0.045, "mean_absolute_difference_as_percent_of_the_mean_size": 1.3, "mean_absolute_difference_in_changes_between_members_as_percent_of_their_mean_size": 2.3}, "rev-vdW-DF2 against r²SCAN+rVV10": {"on_each_member's_sign": {"agree": 2, "disagree": 0}, "on_each_pair's_order": {"agree": 1, "disagree": 0}, "mean_difference": -0.275, "mean_absolute_difference_as_percent_of_the_mean_size": 7.8, "mean_absolute_difference_in_changes_between_members_as_percent_of_their_mean_size": 6.8}, "RPBE+D3(0) against r²SCAN+rVV10": {"on_each_member's_sign": {"agree": 2, "disagree": 0}, "on_each_pair's_order": {"agree": 1, "disagree": 0}, "mean_difference": -0.355, "mean_absolute_difference_as_percent_of_the_mean_size": 10.0, "mean_absolute_difference_in_changes_between_members_as_percent_of_their_mean_size": 3.8}}}, {"quantity": "the lowest unbonded minimum that was found at the opening before any hump of the way through, from above, over the free gas and the empty sheet (negative where it binds), in eV", "methods_and_checks": ["Plane-wave PAW DFT in VASP 6.6.1, on a neutral, free-standing sheet. r²SCAN+rVV10 (in TaS₂ and NbS₂, rev-vdW-DF2) relaxed the minima and paths, which the learned potential PET-MAD-S 1.6 proposed, and the other functionals are single points at its structures. Energies are static, with no zero-point terms. This kind missed four of its five marks against measurements, in r²SCAN+rVV10, one of them only for want of two rates. The barriers out of bilayer silica's cage for Ar, Kr and Xe are 1% under, 11% over and 22% over those that we infer from release temperatures on Ru (Zhong et al., Adv. Funct. Mater. 29, 1806583), so their rise from Ar to Xe is 57% too steep. Ten wells on graphene are 19% deeper in all than values scaled from graphite's, and neon's twice as deep. Three wells' heights are within 4%. Of twelve measured limits on rates through perfect sheets, ten are met, and for two we have no rate. We found no measured barrier for a known vacancy, boundary or hole, so those are unchecked. The search can miss a lower path or minimum. Eight random cases were searched again, harder and from another seed: seven gave the same within 2 meV, and one a top 16% higher. In cells 1.8 times as large, three cases on graphene and h-BN had tops and wells within 7%. The other functionals are at the main one's lattice constant, so part of their spread is strain. In graphene and h-BN, RPBE gains about 0.8 eV for each Å by which the sheet's bonds lengthen in all, which can be most of a low barrier, and rev-vdW-DF2 a third of that. On the chalcogenides that turns the relaxations' noise into up to 0.01 eV, or all of helium's well. "], "members": [{"member": "graphene", "r²SCAN+rVV10": -0.208, "HSE06+D3(BJ)": -0.235, "rev-vdW-DF2": -0.179, "RPBE+D3(0)": -0.182}, {"member": "monolayer h-BN", "r²SCAN+rVV10": -0.17, "HSE06+D3(BJ)": -0.193, "rev-vdW-DF2": -0.154, "RPBE+D3(0)": -0.152}], "agreement": {"margin": 0.02, "all methods": {"on_each_member's_sign": {"agree": 2, "disagree": 0}, "on_each_pair's_order": {"agree": 1, "disagree": 0}}, "HSE06+D3(BJ) against r²SCAN+rVV10": {"on_each_member's_sign": {"agree": 2, "disagree": 0}, "on_each_pair's_order": {"agree": 1, "disagree": 0}, "mean_difference": -0.025, "mean_absolute_difference_as_percent_of_the_mean_size": 13.2, "mean_absolute_difference_in_changes_between_members_as_percent_of_their_mean_size": 10.5}, "rev-vdW-DF2 against r²SCAN+rVV10": {"on_each_member's_sign": {"agree": 2, "disagree": 0}, "on_each_pair's_order": {"agree": 1, "disagree": 0}, "mean_difference": 0.0225, "mean_absolute_difference_as_percent_of_the_mean_size": 11.9, "mean_absolute_difference_in_changes_between_members_as_percent_of_their_mean_size": 34.2}, "RPBE+D3(0) against r²SCAN+rVV10": {"on_each_member's_sign": {"agree": 2, "disagree": 0}, "on_each_pair's_order": {"agree": 1, "disagree": 0}, "mean_difference": 0.022, "mean_absolute_difference_as_percent_of_the_mean_size": 11.6, "mean_absolute_difference_in_changes_between_members_as_percent_of_their_mean_size": 21.1}}}]}